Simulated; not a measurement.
{"fragment": "CH3C(O)2CHC(CH3)O", "formula": "C5H7O3", "face": "Ir(211)", "about": "Part of a network of reactions for the thermal atomic layer deposition of Ir on itself. The slab was cut from the crystal at rev-vdW-DF2's lattice (a = 3.859 Å), and is 8.5 Å thick, with its lowest 50% of atoms held. It has (111) terraces three atoms wide, between (100) steps. In rev-vdW-DF2's tests of this slab with Cl, CO and an adatom, a finer k-mesh than the energies' moved an energy of adsorption by up to 0.008 eV (0.4%), a wider cell (where the site was the same) by 0.009 eV (0.5%), and more held layers by 0.02 eV (1.2%), where the percentages are of those energies' mean size.", "method": "Plane-wave PAW DFT. rev-vdW-DF2 made the structures and vibrations, from starts that learned potentials proposed, and r²SCAN+rVV10, optB88-vdW and RPBE are single points on those structures. optB88-vdW is close kin to rev-vdW-DF2, so their agreement shows little, and RPBE has no dispersion, so it binds large fragments too weakly. A star marks what is adsorbed. Each fragment is alone in its cell on a clean face, where a film that grows is crowded and rough. Energies are electronic, with no zero-point energy unless they say so. The slab is Ir72, with its lowest 36 atoms held, in a cell of 1.09 nm² by 25 Å, with a dipole correction. Its k-mesh is 2×2 shifted for structures and 3×3 shifted for energies, which are extrapolated from a Gaussian smearing of 0.2 eV. Each energy had a search for lower electronic states. rev-vdW-DF2's also tested for a magnet, and the other methods have spin only where it found one. Free molecules and solids were relaxed in rev-vdW-DF2 too, in cells and meshes of their own, and each method has one cutoff for them and the slab. Atoms count as bonded within 1.22 times the sum of their covalent radii plus 0.1 Å, and hollows of different stacking aren't told apart. Wavenumbers are with the slab held still, so by the reduced mass the stretch of a bond to one of its atoms is too low, by up to about half where that atom is much the lighter.", "search": "The learned potential PET-MAD relaxed 112 starts, which were made by docking it at random sites. It then tried 96 changes to the lowest. Another learned potential relaxed 144 more starts. DFT relaxed 5 of the proposed structures.", "known_errors": ["Against 9 binding energies of H, O and small molecules on Ru, Rh and Ir, derived from measurements, the mean absolute error was 0.33 eV (29% of the mean size) in rev-vdW-DF2, 0.49 (43%) in r²SCAN+rVV10, 0.33 (29%) in optB88-vdW and 0.29 (25%) in RPBE. In rev-vdW-DF2, all of them were too strong. RPBE's error is mostly that of NH₃ and two alkanes, which it binds too weakly or not at all. In rev-vdW-DF2, 7 differences between them of over 0.2 eV (0.61 on average) were 25% off, and 100% had the right sign. So rev-vdW-DF2 missed our pass mark (0.2 eV and 25%, with differences under 50% off and 85% right in sign). Trends between faces are barely tested. No measured case had a halogen, a precursor or a large ligand, or was on Mo or a compound.", "A random 75 early fragments were searched again, about three times as hard and from another seed. In rev-vdW-DF2 that found a state over 0.1 eV lower (3% of a mean formation energy) in 6 of them, by at most 0.8 eV. The larger ones among them had had about 50 to 65 starts on PET-MAD, where later ones have 112."], "first_starts_that_became_something_else_on_PET-MAD": {"acac* + O*": 18, "CH3C(CH)O* + CH3C(O)O*": 4, "cyclo[C(CH3)(O)CH(C(CH3)(O))O]*": 3, "CH3C(O)CHOC(CH3)O*": 3, "others": 2}, "formation_energy_eV": {"reaction": "5 CH4(g) + 3 H2O(g) → CH3C(O)2CHC(CH3)O* + 9.5 H2(g)", "rev-vdW-DF2": 4.16, "r²SCAN+rVV10": 4.53, "optB88-vdW": 4.03, "RPBE": 6.76, "range": "2.73 eV, 56% of their mean size (0.50 eV without RPBE)", "signs": "agree"}, "in_rev-vdW-DF2": {"bonded": "C to 1 Ir (×2); O to 1 Ir (×3)", "bonds_to_the_slab_Å": {"C5–Ir(s)": [2.19], "O6–Ir(s)": [2.0], "C7–Ir(s)": [2.12], "O14–Ir(s)": [1.95], "O15–Ir(s)": [2.02]}, "own_bonds_Å": {"C1–C5": 1.5, "C5–O6": 1.38, "C5–C7": 1.45, "C7–C9": 1.54, "C9–C10": 1.52, "C9–O14": 1.43, "C9–O15": 1.41}, "bader_charge_e": -1.13, "bader_charges_e": {"C1": 0.03, "C5": 0.47, "O6": -0.93, "C7": -0.11, "C9": 0.96, "C10": 0.04, "O14": -0.9, "O15": -0.91}, "work_function_eV": {"clean": 5.53, "with_it": 5.13}, "d_band_centre_of_the_bonded_atoms_when_clean_eV": -2.0, "largest_move_of_a_slab_atom_Å": 0.1, "wavenumbers_cm-1": "87 114 135 153 201 205 212 229 238 316 357 368 382 478 529 567 588 596 635 728 782 840 881 925 968 999 1041 1071 1112 1129 1253 1328 1343 1348 1417 1422 1424 1430 2928 2961 2983 2995 3038 3042 3049", "poses_and_their_eV_above_it_on_the_structures_mesh": [["C to 1 Ir (×2); O to 1 Ir (×3)", 0.0], ["O to 1 Ir (×3); C to 1 Ir", 0.05], ["C to 1 Ir (×2); O to 1 Ir (×2); O to 2 Ir", 0.21], ["O to 1 Ir (×3); C to 1 Ir", 0.28], ["O to 1 Ir; C to 1 Ir; O to 2 Ir (×2)", 0.44]], "structure_Å": "C1 0.00 0.00 2.70; H2 0.83 0.50 2.19; H3 0.31 -0.20 3.74; H4 -0.88 0.65 2.70; C5 -0.30 -1.31 2.03; O6 0.77 -2.16 1.94; C7 -1.61 -1.92 1.90; H8 -1.59 -3.02 1.97; C9 -3.03 -1.40 2.19; C10 -3.46 -1.63 3.63; H11 -4.51 -1.34 3.74; H12 -3.36 -2.70 3.89; H13 -2.84 -1.03 4.31; O14 -3.15 0.01 1.93; O15 -3.89 -2.15 1.36; Ir(s) -1.07 -1.21 -0.02; Ir(s) 1.02 -2.89 0.10; Ir(s) -3.21 0.60 0.08; Ir(s) -3.57 -1.99 -0.63"}, "run_times": ["a search for a fragment's poses with the learned potential PET-MAD (87 atoms): 1,041 s on 16 vCPUs (Intel Xeon).", "relaxations with a learned potential, and not DFT (87 atoms): 36 s on one shared H100.", "rev-vdW-DF2 relaxation of a slab, 6 runs (72 to 87 atoms): 37 to 235 s each on 16 vCPUs (AMD EPYC, Intel Xeon).", "rev-vdW-DF2 single point on a slab, with a search for lower electronic states, 4 runs (72 to 87 atoms): 23 to 1,054 s each on 16 vCPUs (AMD EPYC, Intel Xeon).", "r²SCAN+rVV10 single point on a slab, with a search for lower electronic states, 2 runs (72 to 87 atoms): 120 to 408 s each on 16 vCPUs (AMD EPYC, Intel Xeon).", "optB88-vdW single point on a slab, with a search for lower electronic states, 2 runs (72 to 87 atoms): 48 to 62 s each on 16 vCPUs (AMD EPYC).", "RPBE single point on a slab, with a search for lower electronic states, 2 runs (72 to 87 atoms): 37 to 84 s each on 16 vCPUs (AMD EPYC, Intel Xeon).", "rev-vdW-DF2 force constants of an adsorbate by finite differences in the DFT code, 3 runs (87 atoms): 487 to 957 s each on 16 vCPUs (AMD EPYC, Intel Xeon)."]}